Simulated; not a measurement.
{"formula": "Sr2Ni2In", "space_group": "C2/c", "property": "orbital make-up of the electronic states", "method": {"name": "r²SCAN, with Löwdin's projections of the states", "program": "our DFT code", "known_error": "In our tests on 61 crystals, our DFT code and VASP agreed within 0.05 eV on a centre and 1 point on a share nine times in ten, but another choice of orbitals often changes a share by 10 to 60% of itself, and typically moves a centre by 0.1 eV, or by 0.3 for an early metal's d and 0.7 for a metal's p."}, "notes": ["Our DFT code projects the states on free atoms' orbitals, made orthogonal by Löwdin's method, and our own script averages over energy, so counts and shares are approximate.", "A shell's centre is the mean energy of the middle 80% of its filled states, over all its element's atoms, and its marks are the means around their 10% and 90% points. Its count includes its share of the bonds, so a formally empty shell has one too.", "Energies are from the Fermi level, and states are counted down to −12 eV, or −17 for In 5s and In 5p. A shell may have gaps between its marks, so its centre is a mean and needn't be a level. Weight in a distant band can pull a mark far out, and the centre too.", "Densities of states are of both spins, and are converged to about 5%, except beside narrow peaks and in dips. Those at the Fermi level are averaged over about 0.1 eV, so beside a steep edge they take in its tail.", "The rest of the states lies in shells that aren't named, such as most elements' outer s, or in no orbital, as between the atoms. Most metals' empty p shells aren't projected on, so their neighbours' counts and shares take in part of that weight.", "The empty d shell of Sr is projected on for the shares, and not for the counts.", "The d shell of Sr is wide enough to take in part of the neighbours' states, so its weight at the Fermi level can be too high.", "These states are calculated without spin–orbit coupling, which would split In 5p."], "values": {"filled_shells": {"Ni 3d": {"electrons_per_atom": 9.1, "centre_eV": -1.44, "lower_mark_eV": -2.1, "upper_mark_eV": -0.8}, "In 5s": {"electrons_per_atom": 1.6, "centre_eV": -5.66, "lower_mark_eV": -6.8, "upper_mark_eV": -2.2}, "In 5p": {"electrons_per_atom": 2.9, "centre_eV": -2.01, "lower_mark_eV": -3.7, "upper_mark_eV": -0.4}}, "states_at_the_fermi_level_per_eV_per_atom": 0.52, "mean_states_per_eV_per_atom_in_ranges_from_the_fermi_level": {"−1.5 to 0 eV": 1.67, "−0.3 to 0 eV": 0.53, "0 to 0.3 eV": 0.6, "0 to 1.5 eV": 0.61}, "shares_at_the_fermi_level_percent": {"Ni 3d": 39, "In 5p": 25, "Sr 4d": 23, "In 5s": 1, "the rest": 11}, "states_at_the_fermi_level_per_eV_per_atom_of_its_element": {"Sr 4d": 0.31, "Ni 3d": 0.51, "In 5s": 0.032, "In 5p": 0.66}}, "structure": {"cell": {"a": 10.035, "b": 6.022, "c": 8.013, "beta": 102.5}, "sites": [["Sr", "8f", 0.1473, 0.1368, 0.1452], ["Ni", "8f", 0.146, 0.351, 0.5035], ["In", "4e", 0, 0.6145, 0.25]], "relaxed_in": "r²SCAN", "starting_structure": "a calculated one, made by putting other elements into a structure from the Materials Project or the Crystallography Open Database and relaxing it with the learned potential PET-OMat"}, "ground_state": {"method": "r²SCAN", "program": "our DFT code", "energy_above_hull_meV_per_atom": 93, "magnetic_order": "none"}, "notes_on_the_results": {"notes": ["Within 1.5 eV of the Fermi level the density of states, per eV and atom and averaged over about 0.1 eV, is highest (4.58) at −1.20 eV. It stays above half of that from −2.08 to −1.02 eV, which reaches beyond those 1.5 eV. Within 1.5 eV of the Fermi level it is lowest (0.38) at +1.25 eV."]}, "run_times": {"this_property": ["Our DFT code, r²SCAN single point with density of states, 2 runs (10 atoms, 245 k-points, 1,521-point k-mesh for the density of states): 58 to 59 s each on 16 vCPUs (AMD EPYC).", "Of these, the runs added for the analysis of the shells (methods run: r²SCAN) used 16 vCPU-minutes.", "Of these, the runs added for the analysis of the Fermi level (methods run: r²SCAN) used 15 vCPU-minutes.", "A calculation may also rest on runs that weren't added for it."]}}